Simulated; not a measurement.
{"formula": "Y3InS6", "space_group": "Pnnm", "property": "refractive index and optical absorption", "method": {"name": "r²SCAN by independent particles, moved to HSE06's gap, without excitons, local fields, phonons or spin–orbit coupling", "program": "dft", "known_error": "In our tests on 54 crystals with direct gaps over 1.2 eV, it missed the refractive index measured below the gap by 3% on average, while Abbe numbers were about a quarter too high, and absorption near the edge was often only half the measured."}, "notes": ["The onsets share the error of HSE06's gap. In our tests on 150 semiconductors to which it gave 1 to 4 eV, HSE06 missed the measured gap by 0.3 eV on average, and was up to about 1 eV too narrow in ionic ones.", "The remaining notes are on the crystal's structure and ground state.", "The gap in r²SCAN is typically 20 to 30% too narrow, by our tests."], "caution": "Some of these results are doubtful; see the notes after them.", "values": {"refractive_index_at_long_wavelengths": 2.65, "electronic_permittivity": 7.03, "refractive_index_at_589_nm": 2.87, "refractive_index_at_589_nm_by_polarisation": {"along a": 2.82, "along b": 2.95, "along c": 2.84}, "birefringence_at_long_wavelengths": 0.079, "birefringence_at_589_nm": 0.128, "abbe_number": null, "onset_of_direct_absorption_at_1_per_μm_eV": 2.46, "onset_above_band_gap_eV": 0.6, "onset_of_direct_absorption_at_10_per_μm_eV": 3.42, "direct_absorption_at_589_nm_per_μm": 0.16, "efficiency_of_an_ideal_solar_cell_0.5_μm_thick_by_direct_absorption_percent": 12.2}, "structure": {"cell": {"a": 13.511, "b": 16.473, "c": 3.847}, "sites": [["Y", "4g", 0.2486, 0.1073, 0], ["Y", "4g", 0.3105, 0.8543, 0], ["Y", "4g", 0.4611, 0.2757, 0], ["In", "2a", 0, 0, 0], ["In", "2c", 0, 0.5, 0], ["S", "4g", 0.1116, 0.8824, 0], ["S", "4g", 0.1126, 0.2539, 0], ["S", "4g", 0.1821, 0.7129, 0], ["S", "4g", 0.1919, 0.4796, 0], ["S", "4g", 0.404, 0.5862, 0], ["S", "4g", 0.4805, 0.1047, 0]], "relaxed_in": "r²SCAN", "starting_structure": "a calculated one from the Materials Project"}, "ground_state": {"method": "r²SCAN", "program": "dft", "energy_above_hull_meV_per_atom": 12, "magnetic_order": "none"}, "notes_on_the_results": {"notes": ["Every transition is moved up by 0.48 eV, which makes the least direct gap 1.86 eV, as in HSE06. That is also its band gap.", "The transition across r²SCAN's least direct gap, at Γ, is forbidden or nearly so: its Kane energy 2|p|²/m is under 0.01 eV. The first transition at that point whose mean Kane energy is 1 eV or more lies 1.57 eV higher.", "Direct absorption that is under 1 per μm, but can still matter in a thick piece, begins at the least direct gap of 1.86 eV.", "Some polarisation reaches 1 per μm at 2.30 eV, and at 2.57 eV all of them do, a spread of 0.27 eV. By axis, it is first reached at 2.49 eV along a, 2.30 eV along b and 2.57 eV along c.", "Up to 9 eV, the mean ε₂, smoothed, has a peak of 12 at 5.5 eV.", "Light of 589 nm lies above the direct gap, so the index there is the real part of a complex one, which we haven't tested and which can change fast with the wavelength. The mean index rises by 0.2180 from 656 to 486 nm, for an Abbe number of 8.6, which doesn't count, since the crystal absorbs at or near those wavelengths.", "Sunlight (AM1.5G) offers 18.0 mA/cm² above the band gap of 1.86 eV, of which a film 500 nm thick on a mirror, with no reflection at its front, absorbs 8.6. With only the radiative loss of a perfect absorber with that gap, a film's efficiency would be 12.2%.", "The remaining notes are on the crystal's structure and ground state.", "The crystal's relaxation began in space group P2_12_12 with 40 atoms in the primitive cell, and ended within 0.03 Å of the higher symmetry of space group Pnnm."]}, "run_times": {"this_property": ["HSE06 single point with band energies (40 atoms, 10 k-points, bands at 7 k-points): 1.9 min on 32 vCPUs (AMD EPYC).", "r²SCAN single point with independent-particle optics, 2 runs (40 atoms, 24 k-points): 56 s (1 k-point for the optics, 117 empty bands) and 21 min (221 empty bands) on 16 vCPUs (AMD EPYC).", "Together these used 6.9 vCPU-hours."]}}